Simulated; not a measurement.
{"formula": "Ti6N5", "space_group": "C2/m", "property": "surface energy and work function", "of": {"face": "(1 3 1)", "termination": "Ti6N5, with Ti6N5 at 2.11 Å beneath it as cut"}, "method": {"name": "r²SCAN on a slab", "program": "dft", "known_error": "In our r²SCAN tests, work functions were 0.2 eV too low on average and up to 0.7 (37 faces of 16 crystals), and five elements' mean surface energies within 21% of measurement; compounds' are untested."}, "notes": ["The surface stress is rough: in our test on one face of a metal, it went from 0.8 to 1.9 N/m with the mesh and the thickness.", "The cut breaks 44.7 Ti–Ti (2.92 to 3.13 Å) and 18.6 Ti–N (2.04 to 2.14 Å) bonds per nm², for the two new faces together.", "The slab is bare and stoichiometric. A learned potential (PET-OMat) chose its cut and starting positions, from which r²SCAN relaxed it. A reconstruction may have been missed, and no other thickness was tried."], "structure": {"cell": {"a": 5.183, "b": 8.963, "c": 5.183, "beta": 109.57}, "sites": [["Ti", "4i", 0.2375, 0, 0.7619], ["Ti", "8j", 0.2418, 0.1747, 0.2465], ["N", "2a", 0, 0, 0], ["N", "4g", 0, 0.3343, 0], ["N", "4h", 0, 0.1655, 0.5]], "relaxed_in": "r²SCAN", "starting_structure": "a calculated one, made by putting other elements into a structure from the Materials Project or the Crystallography Open Database and relaxing it with the learned potential PET-OMat", "slab": {"atoms": 55, "thickness_A": 10.6, "surface_cell": {"a": 6.68, "b": 8.47, "gamma": 71.5}}}, "values": {"surface_energy_J_per_m2": 1.64, "work_function_eV": 2.88, "tensile_surface_stress_averaged_over_directions_N_per_m": 4.2, "outer_atoms_move_out_from_slab_middle_A": {"Ti": -0.1, "N": 0.07}}, "ground_state": {"method": "r²SCAN", "program": "dft", "energy_above_hull_meV_per_atom": 0, "magnetic_order": "none"}, "run_times": {"this_property": ["The learned potential PET-OMat, first guess at the structure, which DFT may not use (11 atoms): 8 s on 4 vCPUs (AMD EPYC).", "The learned potential PET-OMat, screening and relaxations of candidate slabs, 3 runs (at most 112 atoms): from 36 s (1 face) to 3.6 min (17 faces) on 16 vCPUs (AMD EPYC), summing to 5.4 min.", "r²SCAN relaxation in a fixed cell, 2 runs (55 atoms, cell with vacuum, 5 steps): 4 s (35 k-points) and 4 s (30 k-points) on one H100 GPU.", "r²SCAN single point, 2 runs: 24 s (11 atoms, 2,170 k-points) and 50 s (55 atoms, 63 k-points, cell with vacuum) on 16 vCPUs (AMD EPYC).", "r²SCAN single point (11 atoms, 1,953 k-points): 5 s on one H100 GPU.", "r²SCAN single point (55 atoms, 70 k-points, cell with vacuum): 3.8 min on 4 vCPUs (Intel Xeon Platinum 8259CL).", "r²SCAN relaxation in a fixed cell (66 atoms, 35 k-points, cell with vacuum, 5 steps): 88 s on 16 vCPUs (AMD EPYC).", "r²SCAN single point, 2 runs: 64 s (22 atoms, 1,050 k-points) and 1.7 min (66 atoms, 70 k-points, cell with vacuum) on 16 vCPUs (AMD EPYC).", "Together these used 3.2 vCPU-hours and 12 s of an H100.", "These runs were for 3 cuts of its faces together."]}}